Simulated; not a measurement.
{"formula": "Ag2BeGeS4", "space_group": "I-4", "property": "band gap", "method": {"name": "HSE06, without phonons or spin–orbit coupling, but for the values that name the coupling", "program": "dft", "known_error": "In our tests on 80 compounds of Cu or Ag, HSE06 missed the measured gap by 0.35 eV on average, and was usually too narrow."}, "values": {"band_gap_eV": 2.66, "gap_type": "direct", "valence_top_at": "Γ", "conduction_bottom_at": "Γ", "least_direct_gap_eV": 2.66, "band_gap_with_spin_orbit_eV": 2.65}, "structure": {"cell": {"a": 5.668, "c": 9.839}, "sites": [["Ag", "2a", 0, 0, 0], ["Ag", "2c", 0, 0.5, 0.25], ["Be", "2b", 0, 0, 0.5], ["Ge", "2d", 0, 0.5, 0.75], ["S", "8g", 0.1941, 0.2425, 0.6193]], "relaxed_in": "r²SCAN", "starting_structure": "a calculated one, made by putting other elements into a structure from the Materials Project or the Crystallography Open Database and relaxing it with the learned potential PET-OMat"}, "ground_state": {"method": "r²SCAN", "program": "dft", "energy_above_hull_meV_per_atom": 0, "band_gap_eV": 1.96, "magnetic_order": "none"}, "notes_on_the_results": {"notes": ["The gap with spin–orbit coupling is HSE06's, less the 0.01 eV that the coupling takes from the gap in r²SCAN on this structure."]}, "run_times": {"this_property": ["HSE06 single point with band energies (8 atoms, 4×4×4 k-mesh, bands at 2 k-points): 36 s on 16 vCPUs (AMD EPYC).", "r²SCAN+SOC single point with band energies (8 atoms, 4×4×4 k-mesh, with a search for the band edges): 85 s on 16 vCPUs (AMD EPYC).", "Together these used 32 vCPU-minutes.", "Of these, the runs added for a study of the band edges with spin–orbit coupling used 23 vCPU-minutes."]}}